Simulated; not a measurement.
{"formula": "BaCa2SbAs", "space_group": "P4mm", "property": "electric field gradients and quadrupole couplings", "method": {"name": "r²SCAN+rVV10", "program": "dft", "known_error": "In our tests on 74 crystals, 83 quadrupole couplings of various elements lay typically 10% from the measured ones, and within 25% four times in five, though small ones can be far off."}, "notes": ["The gradients are for atoms at rest. Vzz is the tensor's principal value of largest size. A coupling is the size of eQVzz/h, for the isotope's tabulated quadrupole moment Q (Stone, IAEA, INDC(NDS)-0833, 2021).", "Spin–orbit coupling is left out, which can move the gradients at and beside Sb. In our tests it moved some heavy elements' by next to nothing, and Bi's in Bi₂Se₃ by over half.", "The remaining notes are on the crystal's structure and ground state.", "The gap in r²SCAN+rVV10 is typically 20 to 30% too narrow, by our tests."], "values": {"sites": {"Ba": {"Vzz_1e21_V_per_m2": -5.17, "asymmetry": 0.0, "isotope": "137Ba", "quadrupole_coupling_size_MHz": 29.5, "highest_NQR_line_MHz": 14.8}, "Ca": {"Vzz_1e21_V_per_m2": -4.37, "asymmetry": 0.22, "isotope": "43Ca", "quadrupole_coupling_size_MHz": 4.32, "highest_NQR_line_MHz": 0.92}, "Sb": {"Vzz_1e21_V_per_m2": -0.103, "asymmetry": 0.0, "isotope": "121Sb", "quadrupole_coupling_size_MHz": 1.35, "highest_NQR_line_MHz": 0.405}, "As": {"Vzz_1e21_V_per_m2": 5.41, "asymmetry": 0.0, "Vzz_axis": "along c (towards a neighbouring Ba)", "isotope": "75As", "quadrupole_coupling_size_MHz": 40.7, "highest_NQR_line_MHz": 20.3}}}, "structure": {"cell": {"a": 5.236, "c": 7.182}, "sites": [["Ba", "1a", 0, 0, 0], ["Ca", "2c", 0.5, 0, 0.4251], ["Sb", "1b", 0.5, 0.5, 0.1577], ["As", "1a", 0, 0, 0.5668]], "relaxed_in": "r²SCAN+rVV10", "starting_structure": "a calculated one from the Alexandria database"}, "ground_state": {"method": "r²SCAN+rVV10", "program": "dft", "energy_above_hull_meV_per_atom": 120, "magnetic_order": "none"}, "notes_on_the_results": {"notes": ["By Löwdin's projections, As's p orbital along the axis of Vzz holds 1.38 electrons, and the two across it 1.47 each on average. These counts move charge from anions to cations, so they compare only between sites with like neighbours, and to about 0.03 electron. So small an imbalance says little about the gradient."]}, "run_times": {"this_property": ["r²SCAN+rVV10 single point with electric field gradients (5 atoms, 192 k-points): 7 s on 4 vCPUs (AMD EPYC).", "r²SCAN+rVV10 single point (5 atoms, 192 k-points): 9 s on 4 vCPUs (AMD EPYC).", "Together these used 64 vCPU-seconds."]}}